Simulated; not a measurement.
{"formula": "Sr2PdAlO6", "space_group": "I4/m", "property": "relaxed structure and formation energy", "method": {"name": "r²SCAN", "program": "dft", "known_error": "On oxides and halides in our tests, it missed measured formation enthalpies by 0.07 eV per atom and volumes by 1% on average. Its competing phases and elements may have used any of our builds. Put on one zero, their energies agreed within 0.13 meV per atom in nine of ten, but about one magnetic run in fifty ended in another state."}, "notes": ["A learned potential took the relaxation's first steps, and DFT finished it. No distortion of lower symmetry was looked for, except any that an order of spins or orbitals brings, so the crystal may be unstable against one.", "The hull is built from a list of measured and predicted phases of these elements, in the same method. Most of those were relaxed by a learned potential and then loosely by DFT, which in a few left the potential's cell as it was.", "In our tests the cohesive energies of 22 transition metals missed by 0.4 eV per atom on average, and a compound carries its elements' errors in proportion.", "The states at the Fermi level are averaged over about 0.1 eV.", "A label such as O1 counts that element's sites, in the structure's order.", "The formation energy is relative to fcc Sr (ferromagnetic in r²SCAN, unlike the real metal; the moments lower that metal by about 8 meV per Sr atom), fcc Pd (ferromagnetic in r²SCAN, unlike the real metal; the moments lower that metal by about 10 meV per Pd atom), fcc Al and O₂ molecules.", "Our list of phases has no other structure of this formula, so none was compared.", "Without a U, r²SCAN can turn an insulating oxide or halide with moments into a metal.", "r²SCAN can give a metal moments that are too large, or that the real one lacks, and can choose the wrong order."], "caution": "Some of these results are doubtful; see the notes after them.", "values": {"formation_energy_eV_per_atom": -2.231, "energy_above_hull_meV_per_atom": 65, "cohesive_energy_eV_per_atom": 5.06, "band_gap_eV": 0.0, "states_at_fermi_level_per_eV_per_atom": 0.48, "unenhanced_sommerfeld_coefficient_mJ_per_K2_per_mol_of_atoms": 1.14, "density_g_per_cm3": 5.85, "volume_Å3_per_atom": 11.48, "magnetic_order": "ferromagnetic", "kind_of_order_is_decided_in_this_method": true, "net_moment_μB_per_formula_unit": 1.0, "dimensions_of_bonding": 3, "is_polar": false, "nearest_neighbours_Å": {"Al–O": 1.89, "Pd–O": 1.97, "Sr–O": 2.6}, "neighbours": {"Sr": "12 O (4 at 2.60, 4 at 2.72 and 4 at 2.87 Å) [SrO₁₂ cuboctahedron]", "Pd": "6 O at 1.97 Å [PdO₆ octahedron]", "Al": "6 O (4 at 1.89 and 2 at 1.91 Å) [AlO₆ octahedron]", "O1": "1 Al at 1.91 Å, 1 Pd at 1.97 Å (Al–O–Pd 180°) and 4 Sr at 2.72 Å", "O2": "1 Al at 1.89 Å, 1 Pd at 1.97 Å (Al–O–Pd 169°) and 4 Sr (2 at 2.60 and 2 at 2.87 Å)"}, "shortest_distances_of_other_pairs_Å": {"Sr–Pd": 3.34, "Sr–Al": 3.34, "Sr–Sr": 3.85, "Pd–Al": 3.85}, "lowest_mixture_of_other_formulas": [{"formula": "Sr7Pd4O15", "space_group": "Pc", "share_of_atoms": 0.5, "formation_energy_eV_per_atom": -1.985, "structure_is_by_analogy": true}, {"formula": "SrAl2O4", "space_group": "P2_1", "share_of_atoms": 0.35, "formation_energy_eV_per_atom": -3.323, "structure_is_from": "the Materials Project"}, {"formula": "Sr2Pd3O8", "space_group": "C2/m", "share_of_atoms": 0.1, "formation_energy_eV_per_atom": -1.389, "structure_is_from": "Alexandria"}, {"formula": "O2", "space_group": "C2/m", "share_of_atoms": 0.05, "formation_energy_eV_per_atom": -0.028, "structure_is_from": "the Materials Project"}], "energy_above_that_mixture_meV_per_atom": 65}, "structure": {"cell": {"a": 5.438, "c": 7.762}, "sites": [["Sr", "4d", 0, 0.5, 0.25], ["Pd", "2a", 0, 0, 0], ["Al", "2b", 0, 0, 0.5], ["O", "4e", 0, 0, 0.2544], ["O", "8h", 0.2311, 0.2797, 0]], "relaxed_in": "r²SCAN", "before_relaxation": {"source": "a calculated one from the Alexandria database", "space_group": "I4/m", "cell": {"a": 5.487, "c": 7.94}, "sites": [["Sr", "4d", 0, 0.5, 0.25], ["Pd", "2a", 0, 0, 0], ["Al", "2b", 0, 0, 0.5], ["O", "4e", 0, 0, 0.2544], ["O", "8h", 0.2193, 0.296, 0]]}}, "notes_on_the_results": {"notes": ["Through its 12 O, Sr shares faces with 6 Sr, 4 Pd and 4 Al, and corners with 12 Sr. Through its 6 O, Pd shares faces with 8 Sr, and corners with 6 Al. Through its 6 O, Al shares faces with 8 Sr, and corners with 6 Pd.", "The Pd ions lie on a symmetry axis and, by a rough count from the net moment, may have their d level partly filled. Uniform strains that split it led to no clearly lower state, but no run started from a Jahn–Teller distortion that alternates from ion to ion. So r²SCAN could have missed a gap that needs such a distortion, or an order of the orbitals or charges."]}, "run_times": {"relaxation_and_ground_state": ["The learned potential PET-MAD, first guess at the structure, which DFT may not use (10 atoms): 11 s on 4 vCPUs (Intel Xeon).", "r²SCAN single point, 9 runs: from 6 s (10 atoms, 6×6×6 k-mesh, light settings) to 18 s (20 atoms, 100 k-points, spin-polarised, light settings) on 4 vCPUs, summing to 87 s.", "r²SCAN single point, 6 runs: from 7 s (10 atoms, 1,024 k-points) to 20 s (40 atoms, 64 k-points, spin-polarised, light settings) on 16 vCPUs (AMD EPYC), summing to 71 s.", "r²SCAN relaxation, 4 runs (spin-polarised): from 10 s (10 atoms, 7×7×7 k-mesh, 5 steps) to 3.9 min (40 atoms, 84 k-points, 11 steps) on 16 vCPUs (AMD EPYC), summing to 8.4 min.", "r²SCAN single point with band energies, 2 runs (10 atoms, 1,024 k-points, spin-polarised): 9 s (bands at 8 k-points) and 23 s (bands at 242 k-points) on 16 vCPUs (AMD EPYC).", "Together these used 2.8 vCPU-hours."]}}